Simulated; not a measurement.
{"formula": "Ru", "space_group": "P6_3/mmc", "property": "relaxed structure and ground state", "method": {"name": "r²SCAN+rVV10", "program": "dft", "in_general": "The crystal is relaxed with density functional theory in a plane-wave PAW code, using r²SCAN+rVV10, with spin. That is r²SCAN, a meta-GGA functional, with the nonlocal rVV10 term for dispersion forces. DFT starts from a learned potential's guess (PET-MAD or PET-OMat) where that lies near the starting structure, and from the starting structure too where the guess goes far. A few collinear magnetic orders are tried wherever a moment survives, and the relaxation keeps the starting symmetry unless such an order lowers it. All this is at 0 K, for perfectly ordered crystals, without zero-point energy, spin–orbit coupling or a Hubbard U."}, "structure": {"cell": {"a": 2.696, "c": 4.252}, "sites": [["Ru", "2c", "1/3", "2/3", 0.25]], "relaxed_in": "r²SCAN+rVV10", "starting_structure": "a measured one from the Crystallography Open Database", "before_relaxation": {"space_group": "P6_3/mmc", "cell": {"a": 2.706, "c": 4.282}, "sites": [["Ru", "2c", "1/3", "2/3", 0.25]]}}, "values": {"volume_Å3_per_atom": 13.39, "density_g_per_cm3": 12.54, "formation_energy_eV_per_atom": 0.0, "cohesive_energy_eV_per_atom": 6.69, "band_gap_eV": 0.0, "magnetic_order": "none"}, "measured": ["Measured at an unlisted temperature: a = 2.706 Å and c = 4.282 Å (Zapiski Vserossijskogo Mineralogicheskogo Obshchestva 127, 41, 1998; COD 9017842). The relaxed volume is 1.4% smaller."], "notes_on_the_results": {"notes": ["Relaxed Ru: space group P6_3/mmc, 2 atoms in the primitive cell, 13.39 Å³ per atom, 12.54 g/cm³", "Neighbours: Ru has 12 Ru (6 at 2.64 and 6 at 2.70 Å) [anticuboctahedron].", "Formation energy: 0.000 eV per atom, from hcp Ru (space group P6_3/mmc).", "Magnetism: no moments. No lower state came from starting with parallel spins.", "Band gap (r²SCAN+rVV10): none, so it is a metal. The density of states at the Fermi level, averaged over about 0.1 eV, is 0.76 per eV per atom."]}, "run_times": {"this_calculation": ["r²SCAN+rVV10 single point, 3 runs (2 atoms): from 2 s (2,560 k-points, light settings) to 10 s (2,560 k-points, spin-polarised, light settings) on 4 vCPUs, summing to 15 s.", "r²SCAN+rVV10 relaxation (2 atoms, 3,888 k-points, 5 steps): 12 s on 4 vCPUs (AMD EPYC).", "r²SCAN+rVV10 relaxation (2 atoms, 10,000 k-points, 4 steps): 12 s on 16 vCPUs (AMD EPYC).", "r²SCAN+rVV10 single point with band energies (2 atoms, 2,025 k-points, bands at 549 k-points): 5 s on 4 vCPUs (AMD EPYC).", "Together these used 5.3 vCPU-minutes."]}}